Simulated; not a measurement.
{"formula": "HfSiO4", "space_group": "I4_1/amd", "property": "a dopant's or impurity's charge states, levels and formation energy", "of": {"defect": "Ti on Hf's site"}, "series": ["Guests on Hf's site in HfSiO4 (I4_1/amd)", "Ti on Hf's site in different crystals"], "results": {"r²SCAN": {"method": {"name": "r²SCAN supercell at one k-point, searched from several starting structures in PBEsol, corrected for its size, and set against HSE06's band edges, with the energies of the states that are stable or nearly so from a larger supercell of 252 atoms", "program": "VASP 6.6.1 for the supercells and the alignment of the band edges, and our DFT code for the host's permittivities, gap in HSE06 and competing phases, with our own scripts for the search, the relaxations and the size correction", "known_error": "As it's run here, against 45 measured levels of 3d metals on a site (19 in Si or Ge), this method was 0.21 eV off on average, or 17% of the gap (101% at worst), and mostly too high, where guessing mid-gap is 24% off. Any that it didn't find in the gap (8) count as at its edge. That missed our pass mark, since it often mistook the change from one guest to another. As it's run here, 30 levels of 3d metals were 0.19 eV from measured ones on average, or 22% of their mean depth, and mostly too high. Any that it didn't find in the gap (1) count as at its edge. The tests of the method as it's run here weren't blind: the calculation, and our rules for which values count, were refined after results on those cases had been seen, though nothing was fitted to them. With earlier builds and no larger supercell, a blind test passed our mark on 28 levels of Ti to Cu, nearly all in tetrahedral semiconductors, whose depths were 0.18 eV from measured ones on average (21% of the mean depth), though both in gaps of over 3.5 eV were 0.8 eV too high. Formation energies were checked only for 8 interstitial 3d metals in Si, and were 0.43 eV (16%) from measured ones on average, and mostly too low.", "formation_energies": "They are VASP's, all lowered by 0.34 eV, which is our DFT code's difference from it on single points at a charge of 0, each with its own elements. That is because VASP's PAW files here are lighter. At a charge of −2 the shifted energy still lies about 0.12 eV below our DFT code's. The codes' difference can change with the guest's valence and bonds, so at another charge most of that shift may not apply."}, "values": {"host_band_gap_in_HSE06_eV": 7.25, "stable_charges": [0, -1, -2], "transition_levels": [{"charges": "0/-1", "above_valence_band_eV": 4.17, "below_conduction_band_eV": 3.07}, {"charges": "-1/-2", "above_valence_band_eV": 6.32, "below_conduction_band_eV": 0.93}], "formation_energy_with_fermi_level_at_valence_band_top_eV": {"0": 0.99, "-1": 5.16, "-2": 11.48}, "formation_energy_with_fermi_level_in_mid_gap_eV": 0.99, "growth_for_these_energies": {"favours_the_defect": "most", "chemical_potentials_from_elements_at_0_K_eV": {"Ti": -7.8, "Hf": -9.45}, "in_equilibrium_with": ["solid SiO₂ from the Materials Project", "solid TiO₂ from the Materials Project"]}, "unpaired_electrons": {"0": 0, "-1": 1, "-2": 2}, "capture_of_a_carrier": {"charge_before": -1, "captures": "hole", "zero_phonon_line_eV": 4.17, "relaxation_energy_eV": 0.85, "mean_phonon_energy_meV": 88, "huang_rhys_factor": 9.7, "classical_barrier_to_nonradiative_capture_eV": 3.23, "emission_peak_if_radiative_eV": 3.32, "emission_width_at_300_K_eV": 0.67}}, "bader_charges": {"method": "Bader's partition of r²SCAN's density in our DFT code, on VASP's structures and spins, in units of e. They are usually much smaller than formal charges.", "by_the_cell's_charge": {"0": {"guest": 2.42, "atom_that_it_replaces": 2.81, "nearest_neighbours": [{"element": "O", "count": 8, "mean_charge": -1.48, "in_the_perfect_crystal": -1.53}]}, "−1": {"guest": 2.11, "atom_that_it_replaces": 2.81, "nearest_neighbours": [{"element": "O", "count": 8, "mean_charge": -1.53, "in_the_perfect_crystal": -1.53}]}, "−2": {"guest": 1.66, "atom_that_it_replaces": 2.81, "nearest_neighbours": [{"element": "O", "count": 7, "mean_charge": -1.55, "in_the_perfect_crystal": -1.53}]}}}, "second_code": {"method": "Our DFT code repeated the stable states in r²SCAN as single points on VASP's structures and spins, with its own PAW files and its own energies of the elements. It then searched each for a lower electronic state, with the spin free and the atoms held. The structures, the band edges, any change in a larger supercell and any hydrogen-like estimate are taken from the first calculation, so those aren't checked. For a localised carrier only the closed shell at its structure was repeated, since its energy is taken from that.", "levels_above_valence_band": {"(0/−1)": {"VASP_eV": 4.17, "dft_eV": 4.2, "difference_as_percent_of_the_gap": 0.4}, "(−1/−2)": {"VASP_eV": 6.32, "dft_eV": 6.41, "difference_as_percent_of_the_gap": 1.3}}, "formation_energy_from_the_elements_in_mid_gap": {"dft_eV": 2.64, "difference_as_percent": -11.3}, "search_by_charge": {"0": "It found no state more than 0.05 eV lower.", "−1": "It found no state more than 0.05 eV lower.", "−2": "It found no state more than 0.05 eV lower."}}, "g0w0": {"method": "Our DFT code ran G₀W₀ from r²SCAN, without spin–orbit coupling, on the host's own cell, with a k-mesh of 3×3×3, and on the defect's closed shells, with the supercell's 96 sites and one k-point. A closed shell's quasiparticle gives the level with the atoms held, and our own code corrects that for the cell's size, taking its charge as a point. VASP's energy of the relaxation that follows is added where an electron leaves, and subtracted where one arrives. A level that takes several electrons at once is the mean of its steps. These levels weren't converged in the cell's size or checked against measurements, and a d or f level can depend strongly on the functional from which G₀W₀ starts.", "host's_gap_eV": 8.12, "levels": {"(0/−1)": {"r²SCAN's_level_as_percent_of_HSE06's_gap": 58, "G₀W₀'s_level_above_its_valence_band_eV": 4.22, "as_percent_of_its_gap": 52, "steps": [{"from_charge": 0, "to_charge": -1, "G₀W₀'s_level_with_the_atoms_held_eV": 5.11, "r²SCAN's_relaxation_energy_eV": 0.91, "change_in_a_larger_supercell_eV": 0.03}]}}}}, "HSE06": {"method": {"name": "HSE06 supercell at one k-point, with the atoms relaxed from where r²SCAN left them after a search in PBEsol, and corrected for its size, with r²SCAN's changes of energy in a larger supercell of 252 atoms", "program": "Our DFT code, after the semilocal runs in VASP 6.6.1, with our own scripts for the search, the relaxations and the size correction", "known_error": "As it's run here, against 45 measured levels of 3d metals on a site (19 in Si or Ge), this method was 0.18 eV off on average, or 16% of the gap (101% at worst), where guessing mid-gap is 24% off. Any that it didn't find in the gap (7) count as at its edge. That missed our pass mark, since it often mistook the change from one guest to another. As it's run here, 30 levels of 3d metals were 0.18 eV from measured ones on average, or 21% of their mean depth. Any that it didn't find in the gap (5) count as at its edge. The tests of the method as it's run here weren't blind: the calculation, and our rules for which values count, were refined after results on those cases had been seen, though nothing was fitted to them."}, "values": {"stable_charges": null, "transition_levels": null}}, "DD-RSH-CAM": {"method": {"name": "DD-RSH-CAM supercell at one k-point, with the atoms relaxed from where r²SCAN left them after a search in PBEsol, and corrected for its size, with r²SCAN's changes of energy in a larger supercell of 252 atoms", "program": "Our DFT code, after the semilocal runs in VASP 6.6.1, with our own scripts for the search, the relaxations and the size correction", "known_error": "As it's run here, against 42 measured levels of 3d metals on a site (19 in Si or Ge), this method was 0.23 eV off on average, or 19% of the gap (89% at worst), where guessing mid-gap is 24% off. Any that it didn't find in the gap (7) count as at its edge. That missed our pass mark, since it often mistook the change from one guest to another. It gave no value for 3 more. As it's run here, 27 levels of 3d metals were 0.44 eV from measured ones on average, or 51% of their mean depth. We count that as a miss. Any that it didn't find in the gap (7) count as at its edge. It gave no value for 3 more, which may be the harder ones. The tests of the method as it's run here weren't blind: the calculation, and our rules for which values count, were refined after results on those cases had been seen, though nothing was fitted to them."}, "values": {"host_band_gap_eV": 8.89, "stable_charges": null, "transition_levels": [{"charges": "+2/0", "above_valence_band_eV": null, "below_conduction_band_eV": null}, {"charges": "0/-1", "above_valence_band_eV": 4.27, "below_conduction_band_eV": 4.62}, {"charges": "-1/-2", "above_valence_band_eV": 7.3, "below_conduction_band_eV": 1.59}], "capture_of_a_carrier": {"charge_before": 0, "captures": "electron", "zero_phonon_line_eV": 4.62, "relaxation_energy_eV": 1.13, "mean_phonon_energy_meV": 94, "huang_rhys_factor": 12.0, "classical_barrier_to_nonradiative_capture_eV": 2.71, "emission_peak_if_radiative_eV": 3.5, "emission_width_at_300_K_eV": 0.79}}}}, "formation_energy_from_the_elements_in_mid_gap": {"about": "The guest comes from its element at 0 K, and any atom that it replaces returns to its own, so no compound limits their chemical potentials. The Fermi level is in the middle of HSE06's gap, and each method has its own lowest charge there. The elements have r²SCAN's structures and magnetic orders in each method, but for weak moments and moves worth under 0.05 eV, and any change that r²SCAN found in a larger supercell is added in each. Unless it's noted otherwise, the r²SCAN and rev-vdW-DF2 values are VASP's, shifted by our DFT code's difference from it on single points in r²SCAN. The HSE06 value comes from the same code and supercells as its levels, with no dispersion forces. The rev-vdW-DF2 value comes from single points in VASP on r²SCAN's structures and spins, at each charge within 0.5 eV of the lowest in r²SCAN. HSE06's and rev-vdW-DF2's formation energies haven't been checked against measurements. The shift of VASP's values is 0.34 eV downwards.", "r²SCAN": {"program": "VASP, shifted towards our DFT code", "charge": 0, "energy_eV": 2.64}, "HSE06": {"no_value": "It isn't settled in this method."}, "rev-vdW-DF2": {"program": "VASP, shifted towards our DFT code", "charge": 0, "energy_eV": 2.35}, "agreement": {"on_the_sign": "they agree", "spread_eV": 0.29, "spread_as_percent_of_the_mean_size": 12}}, "explaining_quantities": {"about": "These are for the first supercell, and the charges that came out stable, except those whose energy is only an estimate. Each functional relaxes from the last one's structure, and stops once it's predicted to gain under 8 meV more (16 in r²SCAN, after its first step), so distances may be a few hundredths of an Å off its own minimum, or still the last one's. One k-point can split bonds that should be equal, by as much as 6% for a soft centre in a narrow gap, and so a splitting of that size doesn't show a real distortion. A guest's move off its site may be false too. Orbitals are Kohn–Sham ones at the supercell's one k-point, which misses the band edges, and count from that functional's own valence-band top with no correction for the cell's charge, so they aren't transition levels. The nearest atoms needn't all be bonded.", "host_band_edges_on_r²SCAN's_structure_with_the_mean_potentials_aligned": {"r²SCAN": {"valence_band_top_eV": 0.0, "conduction_band_bottom_eV": 5.95}, "HSE06": {"valence_band_top_eV": -0.82, "conduction_band_bottom_eV": 6.43}}, "host_static_permittivity_in_r²SCAN_principal_values": [11.6, 11.6, 11.6], "r²SCAN": {"moments_and_shares": "within VASP's atomic spheres", "nearest_atoms_of_the_replaced_atom_Å": {"O": [2.11, 2.11, 2.11, 2.11, 2.26, 2.26, 2.26, 2.26]}, "by_charge": {"+1": {"is_settled": false, "nearest_atoms_Å": {"O": [1.92, 2.04, 2.04, 2.13, 2.22, 2.22, 2.26, 2.31]}, "guest_off_its_site_Å": 0.17, "largest_move_of_a_host_atom_Å": 0.09, "percent_of_the_trapped_carrier_on_the_guest": 1}, "0": {"no_atom_moved_in_this_functional": true, "nearest_atoms_Å": {"O": [2.04, 2.05, 2.05, 2.05, 2.23, 2.23, 2.23, 2.23]}, "guest_off_its_site_Å": 0.0, "largest_move_of_a_host_atom_Å": 0.07, "the_cell's_moment_μB": 0, "highest_filled_orbital": {"eV": 0.01, "percent_on_the_guest": 0}, "lowest_empty_orbital": {"eV": 3.15, "percent_on_the_guest": 88}}, "-1": {"nearest_atoms_Å": {"O": [2.13, 2.13, 2.13, 2.13, 2.28, 2.28, 2.28, 2.28]}, "guest_off_its_site_Å": 0.0, "largest_move_of_a_host_atom_Å": 0.04, "the_cell's_moment_μB": 1, "moment_on_the_guest_μB": 0.92, "highest_filled_orbital": {"eV": 3.53, "percent_on_the_guest": 92}, "lowest_empty_orbital": {"eV": 4.85, "percent_on_the_guest": 87}}, "-2": {"nearest_atoms_Å": {"O": [2.12, 2.18, 2.19, 2.23, 2.27, 2.27, 2.39, 2.71]}, "guest_off_its_site_Å": 0.16, "largest_move_of_a_host_atom_Å": 0.28, "the_cell's_moment_μB": 2, "moment_on_the_guest_μB": 1.67, "highest_filled_orbital": {"eV": 5.49, "percent_on_the_guest": 91}, "lowest_empty_orbital": {"eV": 5.94, "percent_on_the_guest": 0}}}}, "HSE06": {"moments_and_shares": "Hirshfeld's and Voronoi's, in our DFT code", "nearest_atoms_of_the_replaced_atom_Å": {"O": [2.12, 2.12, 2.12, 2.12, 2.26, 2.26, 2.26, 2.26]}, "by_charge": {"+2": {"is_settled": false, "nearest_atoms_Å": {"O": [1.89, 1.93, 1.96, 2.09, 2.14, 2.16, 2.39, 2.47]}, "guest_off_its_site_Å": 0.3, "largest_move_of_a_host_atom_Å": 0.89, "the_cell's_moment_μB": 0, "highest_filled_orbital": {"eV": -0.02, "percent_on_the_guest": 0}, "lowest_empty_orbital": {"eV": 4.33, "percent_on_the_guest": 77}}, "0": {"is_settled": false, "nearest_atoms_Å": {"O": [2.04, 2.04, 2.04, 2.04, 2.21, 2.21, 2.22, 2.22]}, "guest_off_its_site_Å": 0.0, "largest_move_of_a_host_atom_Å": 0.08, "the_cell's_moment_μB": 0, "highest_filled_orbital": {"eV": 0.02, "percent_on_the_guest": 0}, "lowest_empty_orbital": {"eV": 4.57, "percent_on_the_guest": 79}}, "-1": {"is_settled": false, "nearest_atoms_Å": {"O": [2.12, 2.12, 2.12, 2.12, 2.27, 2.27, 2.27, 2.27]}, "guest_off_its_site_Å": 0.0, "largest_move_of_a_host_atom_Å": 0.05, "the_cell's_moment_μB": 1, "moment_on_the_guest_μB": 0.9, "highest_filled_orbital": {"eV": 2.95, "percent_on_the_guest": 80}, "lowest_empty_orbital": {"eV": 6.66, "percent_on_the_guest": 76}}, "-2": {"is_settled": false, "nearest_atoms_Å": {"O": [2.11, 2.19, 2.19, 2.24, 2.29, 2.29, 2.39, 2.71]}, "guest_off_its_site_Å": 0.16, "largest_move_of_a_host_atom_Å": 0.29, "the_cell's_moment_μB": 2, "moment_on_the_guest_μB": 1.7, "highest_filled_orbital": {"eV": 5.54, "percent_on_the_guest": 82}, "lowest_empty_orbital": {"eV": 7.23, "percent_on_the_guest": 0}}}}, "DD-RSH-CAM": {"moments_and_shares": "Hirshfeld's and Voronoi's, in our DFT code", "nearest_atoms_of_the_replaced_atom_Å": {"O": [2.13, 2.13, 2.13, 2.13, 2.26, 2.26, 2.26, 2.26]}, "by_charge": {"+2": {"is_settled": false, "nearest_atoms_Å": {"O": [1.88, 1.92, 1.93, 2.09, 2.14, 2.15, 2.46, 2.51]}, "guest_off_its_site_Å": 0.33, "largest_move_of_a_host_atom_Å": 0.93, "the_cell's_moment_μB": 0, "highest_filled_orbital": {"eV": -0.02, "percent_on_the_guest": 0}, "lowest_empty_orbital": {"eV": 6.13, "percent_on_the_guest": 77}}, "0": {"is_settled": false, "nearest_atoms_Å": {"O": [2.04, 2.04, 2.04, 2.04, 2.2, 2.2, 2.21, 2.21]}, "guest_off_its_site_Å": 0.0, "largest_move_of_a_host_atom_Å": 0.09, "the_cell's_moment_μB": 0, "highest_filled_orbital": {"eV": 0.02, "percent_on_the_guest": 0}, "lowest_empty_orbital": {"eV": 6.42, "percent_on_the_guest": 79}}, "-1": {"is_settled": false, "nearest_atoms_Å": {"O": [2.13, 2.13, 2.13, 2.13, 2.27, 2.27, 2.27, 2.27]}, "guest_off_its_site_Å": 0.0, "largest_move_of_a_host_atom_Å": 0.05, "the_cell's_moment_μB": 1, "moment_on_the_guest_μB": 0.91, "highest_filled_orbital": {"eV": 2.13, "percent_on_the_guest": 76}, "lowest_empty_orbital": {"eV": 8.71, "percent_on_the_guest": 61}}, "-2": {"is_settled": false, "nearest_atoms_Å": {"O": [2.13, 2.21, 2.21, 2.26, 2.31, 2.31, 2.39, 2.69]}, "guest_off_its_site_Å": 0.15, "largest_move_of_a_host_atom_Å": 0.29, "the_cell's_moment_μB": 2, "moment_on_the_guest_μB": 1.75, "highest_filled_orbital": {"eV": 5.17, "percent_on_the_guest": 84}, "lowest_empty_orbital": {"eV": 8.87, "percent_on_the_guest": 0}}}}}, "structure": {"host": {"relaxed_in": "r²SCAN", "relaxed_by": "our DFT code", "origin_choice": 2, "cell": {"a": 6.581, "c": 5.971}, "sites": [["Hf", "4a", 0, 0.75, 0.125], ["Si", "4b", 0, 0.25, 0.375], ["O", "16h", 0, 0.0654, 0.1948]], "starting_structure": "a measured one from the Crystallography Open Database"}, "defect_in_r²SCAN": {"supercell_vectors_Å": [[6.581, -6.581, 5.971], [6.581, 6.581, 5.971], [-6.581, -6.581, 5.971]], "the_16_nearest_atoms_from_the_guest_by_charge_Å": {"+1, not settled": [["O", 0.0, -1.88, 0.43], ["O", 1.99, 0.17, -0.4], ["O", -1.99, 0.16, -0.4], ["O", 0.0, -1.04, -1.85], ["O", 1.2, 0.16, 1.87], ["O", -1.2, 0.16, 1.87], ["O", 0.0, 2.2, 0.51], ["O", 0.0, 1.38, -1.85], ["Si", 0.0, 0.18, -2.94], ["Si", 0.0, 0.17, 2.97], ["Si", 0.0, -3.11, 1.51], ["Hf", 0.0, -3.14, -1.5], ["Si", 3.24, 0.17, -1.47], ["Si", -3.24, 0.17, -1.47], ["Hf", 3.29, 0.17, 1.51], ["Hf", -3.29, 0.17, 1.51]], "0": [["O", 0.0, 2.0, 0.42], ["O", 2.0, 0.0, -0.41], ["O", -2.0, 0.0, -0.41], ["O", 0.0, -2.01, 0.41], ["O", 0.0, 1.2, -1.87], ["O", 1.21, 0.0, 1.88], ["O", 0.0, -1.21, -1.88], ["O", -1.21, 0.0, 1.88], ["Si", 0.0, 0.0, -2.96], ["Si", 0.0, 0.0, 2.96], ["Si", 0.0, 3.24, 1.49], ["Si", 3.24, 0.0, -1.48], ["Si", -3.24, 0.0, -1.48], ["Si", 0.0, -3.24, 1.49], ["Hf", 0.0, 3.27, -1.49], ["Hf", 3.28, 0.0, 1.49]], "-1": [["O", 2.09, 0.0, -0.4], ["O", 0.0, -2.09, 0.4], ["O", 0.0, 2.09, 0.4], ["O", -2.09, 0.0, -0.4], ["O", 0.0, 1.23, -1.92], ["O", 1.23, 0.0, 1.92], ["O", 0.0, -1.23, -1.92], ["O", -1.23, 0.0, 1.92], ["Si", 0.0, 0.0, 2.97], ["Si", 0.0, 0.0, -2.97], ["Hf", 3.25, 0.0, 1.47], ["Hf", 0.0, -3.26, -1.47], ["Hf", 0.0, 3.26, -1.47], ["Hf", -3.26, 0.0, 1.47], ["Si", 0.0, -3.28, 1.49], ["Si", 3.28, 0.0, -1.49]], "-2": [["O", 0.0, 2.1, 0.26], ["O", 2.12, -0.1, -0.52], ["O", -2.12, -0.1, -0.52], ["O", 0.0, -2.22, 0.22], ["O", -1.27, -0.1, 1.89], ["O", 1.27, -0.1, 1.89], ["O", 0.0, 1.14, -2.11], ["O", 0.0, -1.45, -2.28], ["Si", 0.0, -0.09, 2.88], ["Si", 0.0, -0.1, -3.12], ["Hf", 3.24, -0.09, 1.33], ["Hf", -3.24, -0.09, 1.33], ["Hf", 0.0, 3.14, -1.6], ["Si", 0.0, 3.26, 1.36], ["Si", 0.0, -3.37, 1.34], ["Si", 3.28, -0.09, -1.62]]}}}, "notes": {"on all the methods": ["Charges from +2 to −2 were calculated, in a supercell of 96 atoms whose images lie 11.1 Å apart. There, at one mean-value k-point, away from Γ, VASP relaxed 58 defect structures with PBEsol, and then, with r²SCAN, the best at each charge that the defect held. A relaxation stops, often at its first step in the second functional, once it is predicted to gain under 4 meV more in the first or 8 meV in the second (16 after its first step), and that gain is counted. One that runs out of steps may have up to 50 meV left. The size correction (after Kumagai and Oba) uses a static permittivity of 11.6. Of the structures in PBEsol, 32 began from random distortions, at charges of +2, 0, −1 and −2, and twelve of these came to no usable end. Where PBEsol left other forms near the best there, the lowest few were relaxed in r²SCAN too. Last, four in PBEsol began from the best structure of a nearby charge. That stage found no clearly lower state that is counted.", "An electron that might trap itself beside it wasn't sought.", "Every value leaves out spin–orbit coupling, which in r²SCAN hardly changes the host's gap.", "The host was relaxed with its symmetry kept. On a coarser k-mesh that both codes took, VASP's gap with the supercell's PAW files differs from our DFT code's in HSE06 by −0.108 eV (−1.5%), and in DD-RSH-CAM by −0.195 eV (−2.2%). The conduction-band bottom is set by our DFT code's gap, so depths below it from VASP's cells would change by as much against VASP's own.", "DD-RSH-CAM's share of exact exchange comes from the electronic permittivity in r²SCAN, and wasn't made self-consistent. Fitted to the screening in the random-phase approximation on r²SCAN's bands, its inverse range is 1.49 Å⁻¹.", "The search can still miss a lower structure. In 91 settled defects of a random sample, twelve further random starting structures at each charge that they held lowered the least energy at some Fermi level by over 0.1 eV in 11, in r²SCAN's first supercell. The median of those falls was 0.4 eV (17% of the gap), and the largest 1.9 eV. Counting unstable charges too, 27 of 424 states fell by over 0.1 eV. This record's values include no such further random structures.", "To scale any error here, 0.1 eV is 1.4% of this crystal's gap in HSE06. The tests and other runs of ours that the methods' notes cite mostly used earlier builds of the programs."], "on r²SCAN": ["Aligned by the mean electrostatic potential, HSE06's valence-band top lies 0.82 eV below r²SCAN's, and its conduction-band bottom 0.48 eV above r²SCAN's, whose gap is 5.95 eV with the supercell's settings. Unless it is said below, a deep level stays put while those edges move, so its depth changes by that edge's shift.", "With r²SCAN, VASP also relaxed the states that are stable or nearly so in a larger supercell, of 252 atoms whose images lie 14.5 Å apart, and corrected them likewise. That changed their energies by +0.01 eV at +2, −0.01 eV at +1 with the hole trapped, −0.02 eV at 0, 0.00 eV at −1 and +0.09 eV at −2. The results include those changes, while the structures and the relaxation that follows a capture are the first cell's. Any other charge takes the change of the nearest one that was repeated without a trapped carrier. Counting from the valence-band top, the first cell alone gave (+1/0) at 0.46 eV; (0/−1) at 4.15 eV; (−1/−2) at 6.23 eV. Not all of that is settled.", "At a charge of 0, it has 8 O at 2.04 to 2.23 Å, where Hf had 8 O at 2.12 to 2.26 Å. At a charge of −1, with one unpaired electron and 96% of the atoms' spin on one Ti, it has 8 O at 2.13 to 2.28 Å, where Hf had 8 O at 2.12 to 2.26 Å. At a charge of −2, with two unpaired electrons and 93% of the atoms' spin on one Ti, it has 7 O at 2.12 to 2.39 Å, where Hf had 8 O at 2.12 to 2.26 Å (of which 1 O is now 2.71 Å away). At a charge of +1 the defect has the localised hole. 70% of its orbital is on one O. The O's bond to Si, of 1.64 Å, lengthens by 0.05 Å, its bond to Ti, of 2.04 Å, lengthens by 0.22 Å, and its bond to Hf, of 2.29 Å, lengthens by 0.12 Å.", "At a charge of +2 it or the atoms near it can rearrange, but the best such structure that was found misses being stable by 0.23 eV where it comes nearest: it has 8 O at 1.91 to 2.44 Å, where Hf had 8 O at 2.12 to 2.26 Å, and lies 0.3 Å off the site, and one O atom has moved 0.9 Å off its site, and two O have formed a bond of 1.51 Å.", "At a charge of −1 the defect can capture a hole from the valence-band top, which frees 4.17 eV. The atoms then move, by 1.4 amu^½ Å in mass-weighted distance, and give 0.85 eV to phonons, so the emission peaks at 3.32 eV. Of that relaxation, 0.35 eV is the correction for the cell's size, mostly for the ions' polarisation beyond it. The motion and its forces are only those within the cell. By the forces that set off that motion, the phonons' mean energy is 88 meV, and so the Huang–Rhys factor is 9.7. That makes the band 0.65 eV wide at half its height in the cold, and 0.67 eV at 300 K. The two states' parabolas cross 3.2 eV up, which is the classical barrier to capture without light. Any error in HSE06's gap passes into these energies. Stiff modes rule the phonons' mean energy, so the Huang–Rhys factor is a lower bound. This isn't the light of a transition within Ti's own d or f shells, which wasn't calculated. The hole is taken from its band's edge, though by this method it first traps itself in this crystal, by 0.36 eV, which would lower the zero-phonon line by as much. In our tests of an earlier version of this method in GaN, emission peaks were 0.15 to 0.9 eV too low, or 4 to 26% of its gap.", "Where Ti has a partly filled d or f shell, its levels are less sure, since r²SCAN misplaces such a shell.", "A hole traps itself beside it by 0.45 eV, and in the perfect crystal by 0.36 eV, so the defect hardly binds it, and the energy and levels at a charge of +1 aren't counted.", "These numbers aren't settled, and are only for information. With the Fermi level at the valence-band top, the formation energy came out at 0.77 eV at a charge of +2 and 0.54 eV at +1. A localised carrier's energy is from an orbital of the distorted cell without it, and moves with its band edge from r²SCAN to HSE06. Counted from the valence-band top, the runs put the level (+1/0) at 0.45 eV.", "O₂ is taken as no richer than at 1000 K and 1 bar, and all else is at 0 K. With the Fermi level less than 2.08 eV below the conduction-band bottom its energy is below zero, so it would form until it had pushed the Fermi level back.", "HSE06 often makes so wide a gap too narrow, by a few tenths of an eV or, in the widest, by over 2 eV, so levels may lie further from one edge or both than is given, and one just inside the true gap may be missed. The edges' error also passes into the formation energies of charged states, and of those with a shallow or localised carrier.", "The chemical potentials rest on energies at 0 K in r²SCAN, by our DFT code, of the elements, the host and any competing phases, each relaxed within its symmetry and searched for lower magnetic states in small cells. Those phases were picked from lists of known and predicted crystals by earlier calculations and learned potentials' estimates, so one may have been missed. Unmeasured cells that seem to be only the host with a little of the guest weren't counted.", "The formation energy depends only on the difference between the two chemical potentials, and other pairs may give the same.", "Only the nearest neighbours are listed, so longer bonds may be left out."], "on HSE06": ["Our DFT code then relaxed the perfect cell and five of the defect's structures in HSE06, on the same lattice. The perfect cell's atoms moved by up to 0.01 Å, which gained 0.07 eV, and the defect's structures were given the same moves beforehand. The valence-band top and the gap of 7.24 eV are HSE06's by our DFT code for the crystal's own cell, whose atoms were relaxed likewise, but on a k-mesh and with its symmetry kept. That hardly changed the gap.", "At each structure's end our DFT code searched for a lower electronic state, with the net spin free. The atoms were held in that search, so it can miss a state that is lower only once they have moved. For the states that count it found none more than 0.03 eV lower.", "With r²SCAN, VASP also relaxed the states that are stable or nearly so in a larger supercell, of 252 atoms whose images lie 14.5 Å apart, and corrected them likewise. That changed their energies by +0.01 eV at +2, −0.01 eV at +1, −0.02 eV at 0, 0.00 eV at −1 and +0.09 eV at −2. HSE06 wasn't run in that cell, and its energies at those charges are given the same changes. Any other charge takes the change of the nearest one that was repeated without a trapped carrier. Where its own hole is spread and not trapped, that state takes the change of the one without it.", "Its levels in HSE06 aren't settled, since the study in r²SCAN, with self-interaction taken out, traps a hole on it, and the hybrid binds it less than that study does, and by under 0.6 eV if at all, starting from a structure from that study.", "Counting from the valence-band top, the study from r²SCAN's energies, in the same gap, has (+1/0) at 0.45 eV; (0/−1) at 4.17 eV; (−1/−2) at 6.32 eV. That study's energy at a charge of +1 isn't plain r²SCAN's, whose self-interaction tends to spread a carrier. The trapped hole's energy is taken from its orbital, as calculated in the same structure without that carrier. Not all of that study's levels are settled.", "These further numbers aren't settled. By HSE06's own states, at +2, +1, 0, −1 and −2, the metastable (+1/0) lies 0.05 eV above the valence-band top, (+2/0) lies 0.28 eV above the valence-band top, (0/−1) lies 3.47 eV below the conduction-band bottom and (−1/−2) lies 0.82 eV below the conduction-band bottom."], "on DD-RSH-CAM": ["Our DFT code then relaxed the perfect cell and five of the defect's structures in DD-RSH-CAM, on the same lattice. The perfect cell's atoms moved by up to 0.01 Å, which gained 0.30 eV, and the defect's structures were given the same moves beforehand. The valence-band top and the gap of 8.89 eV are DD-RSH-CAM's by our DFT code for the crystal's own cell, whose atoms were relaxed likewise, but on a k-mesh and with its symmetry kept. That narrowed the gap by 0.03 eV. DD-RSH-CAM's share of exact exchange falls from 100% at short range to 27% at long range, which is the inverse of the crystal's electronic permittivity, and is half way between at 0.3 Å. Where a band edge is made of d levels whose shell isn't full, DD-RSH-CAM's gap can be far too wide: by 1 to 3 eV in the monoxides from MnO to NiO (Liu et al., 2020, J. Phys.: Condens. Matter 32, 015502). In our tests it is 0.7 eV too wide in TiO₂, whose shell is empty, and in LiCoO₂, whose cobalt has no moment, it is 6.5 eV where HSE06 gives 4.2.", "The study in r²SCAN has these doubts. A hole traps itself beside it by 0.45 eV, and in the perfect crystal by 0.36 eV, so the defect hardly binds it, and the energy and levels at a charge of +1 aren't counted. The hybrid started only from its structures, so a level beside a charge of +1 isn't settled here either.", "At each structure's end our DFT code searched for a lower electronic state, with the net spin free. The atoms were held in that search, so it can miss a state that is lower only once they have moved. For the states that count it found none more than 0.03 eV lower.", "With r²SCAN, VASP also relaxed the states that are stable or nearly so in a larger supercell, of 252 atoms whose images lie 14.5 Å apart, and corrected them likewise. That changed their energies by +0.01 eV at +2, −0.01 eV at +1, −0.02 eV at 0, 0.00 eV at −1 and +0.09 eV at −2. DD-RSH-CAM wasn't run in that cell, and its energies at those charges are given the same changes. Any other charge takes the change of the nearest one that was repeated without a trapped carrier. Where its own hole is spread and not trapped, that state takes the change of the one without it.", "As the Fermi level rises through the gap, the defect's charge seems to go from +2 to 0, then −1, then −2. (+2/0) isn't settled, and came out 1.37 eV above the valence-band top and 7.52 eV below the conduction-band bottom. It takes more than one electron at once, but there the charge +1 lies 0.07 eV higher, so near that a negative U isn't shown. (0/−1) lies 4.27 eV above the valence-band top and 4.62 eV below the conduction-band bottom. (−1/−2) lies 7.30 eV above the valence-band top and 1.59 eV below the conduction-band bottom.", "Counting from the valence-band top, the study from r²SCAN's energies, in HSE06's gap of 7.2 eV, has (+1/0) at 0.45 eV; (0/−1) at 4.17 eV; (−1/−2) at 6.32 eV. That puts (+1/0) 6.79 eV, (0/−1) 3.07 eV and (−1/−2) 0.93 eV below HSE06's conduction-band bottom. That study's energy at a charge of +1 isn't plain r²SCAN's, whose self-interaction tends to spread a carrier. The trapped hole's energy is taken from its orbital, as calculated in the same structure without that carrier. Not all of that study's levels are settled.", "At a charge of 0, it has 8 O at 2.04 to 2.21 Å, where Hf had 8 O at 2.13 to 2.26 Å. At a charge of −1, with one unpaired electron and 92% of the atoms' spin on one Ti, it has 8 O at 2.13 to 2.27 Å, where Hf had 8 O at 2.13 to 2.26 Å. At a charge of +2, it has 6 O at 1.88 to 2.15 Å, where Hf had 8 O at 2.13 to 2.26 Å (of which 2 O are now 2.46 to 2.51 Å away), and lies 0.3 Å off the site, and one O atom has moved 0.9 Å off its site, and two O have formed a bond of 1.43 Å. At a charge of −2, with two unpaired electrons and 88% of the atoms' spin on one Ti, it has 7 O at 2.13 to 2.39 Å, where Hf had 8 O at 2.13 to 2.26 Å (of which 1 O is now 2.69 Å away).", "The defect's own relaxation in DD-RSH-CAM gained 0.19 eV at +2, 0.12 eV at +1, 0.03 eV at 0, 0.01 eV at −1 and 0.02 eV at −2. With self-interaction taken out, the study in r²SCAN traps a hole 0.45 eV from the valence-band top, at a charge of +1. Methods can differ by half an eV or more on such a carrier, even on one structure.", "At a charge of 0 the defect can capture an electron from the conduction-band bottom, which frees 4.62 eV. The atoms then move, by 1.4 amu^½ Å in mass-weighted distance, and give 1.13 eV to phonons, so the emission peaks at 3.50 eV. Of that relaxation, 0.40 eV is the correction for the cell's size, mostly for the ions' polarisation beyond it. The motion and its forces are only those within the cell. By the forces that set off that motion, the phonons' mean energy is 94 meV, and so the Huang–Rhys factor is 12. That makes the band 0.77 eV wide at half its height in the cold, and 0.79 eV at 300 K. The two states' parabolas cross 2.7 eV up, which is the classical barrier to capture without light. Any error in DD-RSH-CAM's gap passes into these energies. Stiff modes rule the phonons' mean energy, so the Huang–Rhys factor is a lower bound. This isn't the light of a transition within Ti's own d or f shells, which wasn't calculated. This hybrid's light, as it's calculated here, wasn't checked against measurement.", "Where Ti has a partly filled d or f shell, its levels are less sure, since its starting structures and spins come from semilocal functionals, and a hybrid too can misplace such a shell.", "At a charge of +2, some of the holes are in a bond between the host's own O atoms. In DD-RSH-CAM the lowest such bond that we found in the perfect crystal, calculated likewise, has its own level (+2/0) 0.98 eV above the valence-band top.", "This Ti has no valence electron left to give once the defect's charge is 0, so at +2 the further holes are on the host's atoms.", "Only the nearest neighbours are listed, so longer bonds may be left out."]}, "run_times": ["HSE06 single point, with a search for lower states, in our DFT code (96 atoms): 658 s on 8 vCPUs (AMD EPYC).", "HSE06 relaxation, with a search for lower states, in our DFT code, 6 runs (96 atoms): 410 to 3,391 s each on 8 vCPUs (AMD EPYC, Intel Xeon).", "HSE06 band edges of the host in our DFT code (12 atoms): 18 s on 16 vCPUs (AMD EPYC).", "HSE06 relaxation of the host's own cell in our DFT code (12 atoms): 39 s on 8 vCPUs (AMD EPYC).", "HSE06 band edges of the host in our DFT code (12 atoms): 88 s on 8 vCPUs (Intel Xeon).", "DD-RSH-CAM single point, with a search for lower states, in our DFT code, 2 runs (96 atoms): 839 to 3,375 s each on 8 vCPUs (AMD EPYC, Intel Xeon).", "DD-RSH-CAM relaxation, with a search for lower states, in our DFT code, 6 runs (96 atoms): 620 to 7,715 s each on 8 vCPUs (AMD EPYC, Intel Xeon).", "DD-RSH-CAM band edges of the host in our DFT code (12 atoms): 33 s on 16 vCPUs (AMD EPYC).", "DD-RSH-CAM relaxation of the host's own cell in our DFT code (12 atoms): 637 s on 8 vCPUs (Intel Xeon).", "DD-RSH-CAM band edges of the host in our DFT code (12 atoms): 148 s on 8 vCPUs (Intel Xeon).", "r²SCAN single point, with a search for lower states, in our DFT code, 5 runs (96 atoms): 58 to 335 s each on 8 vCPUs (AMD EPYC, Intel Xeon).", "r²SCAN single point of a reference in our DFT code, 2 runs (2 atoms): 6 to 7 s each on 8 vCPUs (AMD EPYC).", "G₀W₀ of the host in our DFT code (12 atoms): 10 s on 16 vCPUs (AMD EPYC).", "G₀W₀ of a doped supercell in our DFT code (96 atoms): 136 s on 16 vCPUs (Intel Xeon)."]}